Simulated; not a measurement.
{"formula": "Zr2Ru3Sb2", "space_group": "R3m", "property": "surface energy and band edges", "of": {"face": "(1 0 -1 1)", "terminations": ["half a plane of Sb, with Ru at 0.49 Å, Zr at 0.96 Å, Ru at 1.45 Å, Sb at 1.95 Å and Ru at 2.43 Å beneath it as cut", "half a plane of Sb, with Zr at 0.93 Å beneath it as cut"]}, "method": {"name": "r²SCAN on a slab, with HSE06 for the band edges that are marked so", "program": "dft", "known_error": "In our tests on ten faces, ionisation energies were on average 0.4 eV off in HSE06 and 0.8 in r²SCAN, and up to 1.1 and 1.7 too low (MgO), and seven faces' affinities 0.3 and 0.4 eV off on average, and up to 0.9 and 1.2; the surface energy is untested."}, "notes": ["The band edges given are the crystal's own.", "The surface stress is rough: in our test on one face of a metal, it went from 0.8 to 1.9 N/m with the mesh and the thickness.", "The cut leaves half of one plane on each side, and a face that ends in a whole plane can have very different values.", "The slab's two sides differ, so its energy and stress are their means, and any pair of numbers is in the order of the terminations.", "The slab is bare and stoichiometric. A learned potential (PET-OMat) chose its cut and starting positions, from which r²SCAN relaxed it, with its middle held. A reconstruction may have been missed.", "The values leave out spin–orbit coupling."], "caution": "Some of these results are doubtful; see the notes after them.", "structure": {"cell": {"a": 4.504, "c": 21.958}, "sites": [["Zr", "3a", 0, 0, 0], ["Zr", "3a", 0, 0, 0.4922], ["Ru", "3a", 0, 0, 0.1245], ["Ru", "3a", 0, 0, 0.6185], ["Ru", "3a", 0, 0, 0.8729], ["Sb", "3a", 0, 0, 0.2511], ["Sb", "3a", 0, 0, 0.7433]], "relaxed_in": "r²SCAN", "starting_structure": "a calculated one from the Open Quantum Materials Database", "slab": {"atoms": 84, "thickness_A": 23.0, "surface_cell": {"a": 7.77, "b": 9.01, "gamma": 73.1}}}, "values": {"mean_surface_energy_J_per_m2": 1.99, "ionisation_energy_eV": [3.97, 3.61], "electron_affinity_eV": [3.19, 2.83], "ionisation_energy_hse06_eV": [4.07, 3.69], "electron_affinity_hse06_eV": [2.87, 2.5], "work_function_eV": [3.96, 3.6], "mean_tensile_surface_stress_averaged_over_directions_N_per_m": 1.9, "outer_atoms_move_out_from_slab_middle_A": [{"Sb": -0.03}, {"Sb": -0.04}]}, "ground_state": {"method": "r²SCAN", "program": "dft", "energy_above_hull_meV_per_atom": 0, "magnetic_order": "none"}, "notes_on_the_results": {"notes": ["The slab has no gap, because its faces have states of their own or charge passes between them. Moments or a larger reconstruction could open a gap and lower the energy.", "The band edges in HSE06 rest on its gap for the crystal, of 1.20 eV. In our tests on eight semiconductors of Ru or Ir, HSE06's gaps were 0.3 eV wider than measured on average, and r²SCAN's were the nearer in six.", "HSE06 was run on a mesh that is coarse for a slab with no gap, so its band edges are less sure.", "The cut breaks 14.9 Zr–Sb (3.10 to 3.30 Å), 13.4 Ru–Sb (2.71 to 2.80 Å) and 11.9 Zr–Ru (2.71 to 2.81 Å) bonds per nm², besides 6.0 Ru–Ru (3.12 to 3.16 Å) contacts, for the two new faces together.", "Another cut of this face gives 1.95 J/m², as the mean of its two sides.", "The remaining notes are on the crystal's structure and ground state.", "Without spin–orbit coupling, a narrow gap in r²SCAN of a compound of Sb, Te, Hg or Tl can be too wide as well as too narrow."]}, "run_times": {"this_property": ["The learned potential PET-OMat, first guess at the structure, which DFT may not use (7 atoms): 8 s on 4 vCPUs (AMD EPYC).", "The learned potential PET-OMat, screening and relaxations of candidate slabs, 4 runs (at most 128 atoms): from 47 s (1 face) to 2.2 min (14 faces) on 16 vCPUs, summing to 4.8 min.", "r²SCAN single point, 13 runs: from 16 s (7 atoms, 245 k-points) to 3.2 min (7 atoms, 1,428 k-points) on 4 vCPUs, summing to 15 min.", "r²SCAN single point, 31 runs: from 14 s (28 atoms, 10 k-points, cell with vacuum) to 6.1 min (84 atoms, 42 k-points, cell with vacuum) on 16 vCPUs (AMD EPYC), summing to 63 min.", "r²SCAN relaxation in a fixed cell, 18 runs (cell with vacuum): from 27 s (28 atoms, 15 k-points, 6 steps) to 5.2 min (84 atoms, 20 k-points, 5 steps) on 16 vCPUs (AMD EPYC), summing to 33 min.", "HSE06 single point with band energies (7 atoms, 108 k-points, bands at 4 k-points): 34 s on 16 vCPUs (AMD EPYC).", "r²SCAN single point with band energies, 2 runs (7 atoms, bands at 1 k-point): 6 s (108 k-points) and 8 s (196 k-points) on 4 vCPUs.", "HSE06 single point, 6 runs (cell with vacuum): from 2.0 min (28 atoms, 10 k-points) to 8.1 min (56 atoms, 9 k-points) on 16 vCPUs (AMD EPYC), summing to 24 min.", "Together these used 34 vCPU-hours.", "These runs were for 7 cuts of its faces together."]}}